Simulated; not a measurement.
{"material": "ZrSi on InP(110)", "family": "semiconductors under one contact", "design": {"semiconductor": "InP", "face": "(110)", "contact": "ZrSi"}, "name": "ZrSi on InP(110)", "semiconductor": "InP", "semiconductor_face": "(110)", "contact": "ZrSi", "contact_structure": "FeB type", "contact_space_group": "Pnma", "spin": "none, so any magnetic order is left out", "terminating_element": null, "segregated_element": null, "method": "Periodic cells of alternating semiconductor and contact, each with two interfaces and its own orientation of the contact, which takes the strain. The learned potential PET-MAD chose each cell's endings and arrangement. Our DFT code then relaxed all but the semiconductor's middle in r²SCAN (PAW, 480 eV). A barrier joins r²SCAN's Fermi level to the bulk's HSE06 band edges through the electrostatic potential in that middle, with spin–orbit coupling in the valence edge. It and the interface energy are means of the cell's two interfaces. The interface energy is against the bulk semiconductor and the strained contact, whose strain energy is the learned potential's, at the chemical potentials given, which are in the middle of any range that is left free, and against the pure element for any added atoms. That with no reservoir has each cell at the potentials that favour it least, of those that the two crystals allow. A relaxation has settled once its forces are under 0.12 eV/Å and the next step promises under 0.03 eV, or once they are under 0.35 eV/Å and two steps have gained under 0.03 eV.", "check_against_measurements": {"summary": "The calculated electron barriers were compared with 84 published values, for cleanly laid metals and a few silicides on 16 semiconductors, and their difference between two semiconductors under one contact was 0.42 eV off (root mean square), or 0.38 eV without two partly finished cases. Diamond, SiC, GaN and ZnO were then set aside, as their barriers had been 0.6 to 1.2 eV off in separate checks of changing the contact, and on the other eleven it was 0.30 eV off, against 0.58 eV for predicting none, with barriers that were 0.16 eV too low on average, and nearly 0.4 eV on ZnS, ZnTe and CdTe. The difference between two contacts on one III–V crystal was worse than predicting none, and so was that between two nitrides or other such compounds on Si or Ge. On Ge, counting a later comparison, six of the seven contacts that were calculated under 0.35 eV measure 0.49 to 0.60. The ordered alloys, InAs, GaSb, AlSb, AlP, BP, BAs, BeTe, CdSe, the polar faces of CdS, compound contacts on any of these but Si and Ge, hole barriers, interface energies and the effect of changing the face are unchecked.", "properties": {"electron barrier": {"bar": "missed, with an error in a change of 0.42 eV, against a bar of 0.40 and 1.50 for predicting no change, once two partly finished cases are counted", "least_change_taken_as_resolved": "0.45 eV"}}, "failed": {"a barrier's change between two contacts on one III–V crystal": "an error in a change of 0.22 eV, against a bar of 0.40 and 0.17 for predicting no change", "a barrier's change between two nitrides or other such compounds on Si or Ge": "an error in a change of 0.36 eV, against a bar of 0.40 and 0.26 for predicting no change"}}, "notes": ["every interface is clean and at 0 K; the search lets the outer 3 to 4 Å of each crystal mix, which for a reactive metal can take up most or all of the contact, as that may be only 11 Å thick", "the search is short and can miss the lowest arrangement, and the barriers have no image lowering or band bending", "the k-mesh is shifted to leave out the zone's centre, so states at a band's very edge aren't sampled; a negative barrier means that the Fermi level lies in the band, and its size is rough", "VASP supplied the band edges' small steps from the k-mesh to the true extrema, and the spin–orbit shift"], "caution": "Some of these results are doubtful; see the notes after them.", "electron_barrier_eV": 0.34, "hole_barrier_eV": 1.0, "hse06_band_gap_eV": 1.34, "interface_energy_J_per_m2": 0.6, "interface_energy_with_no_reservoir_J_per_m2": 1.43, "values_are": "means over the cells", "cells_without_a_result": 0, "barrier_standard_error_eV": 0.09, "barrier_standard_error_is": "from these cells' scatter", "chemical_potentials_against_the_elements_eV": {"In": -0.38, "P": -0.38, "Zr": -0.99, "Si": -0.99}, "cells": [{"contact_face": "(100)", "contact_strains_percent": [-3.8, -4.7], "area_angstrom2": 73.9, "formula": "In41P43Si24Zr34", "electron_barrier_eV": 0.35, "hole_barrier_eV": 0.99, "interface_energy_J_per_m2": 0.45, "rough_electron_barriers_at_the_semiconductors_upper_and_lower_faces_from_the_field_in_its_middle_eV": [0.45, 0.24], "k_mesh": [4, 4, 1], "largest_force_eV_per_angstrom": 0.087, "relaxation_settled": true, "thickest_mixed_layer_angstrom": 2.0, "contact_atoms": 58, "contact_atoms_over_3.6_angstrom_from_the_semiconductors": 39, "structure_from_the_learned_potential": {"lattice_angstrom": [[4.174, 5.904, 0.0], [-8.349, 5.904, 0.0], [3.212, -0.572, 42.449]], "species": ["Si", "Si", "Si", "Si", "Si", "Si", "Si", "Si", "Zr", "Zr", "Zr", "Zr", "Zr", "Zr", "Zr", "Zr", "P", "P", "P", "In", "Zr", "P", "In", "In", "In", "P", "P", "In", "P", "In", "P", "In", "P", "P", "In", "In", "P", "In", "P", "P", "In", "In", "In", "In", "In", "P", "P", "P", "In", "In", "In", "P", "P", "P", "In", "In", "In", "P", "P", "P", "In", "In", "In", "P", "P", "P", "In", "In", "In", "P", "P", "P", "In", "In", "In", "P", "P", "P", "P", "In", "P", "In", "P", "In", "In", "In", "P", "In", "P", "P", "P", "In", "In", "In", "Zr", "In", "P", "In", "P", "P", "P", "P", "Zr", "Zr", "Zr", "Zr", "Zr", "Zr", "Zr", "Zr", "Si", "Si", "Si", "Si", "Si", "Si", "Si", "Si", "Zr", "Zr", "Zr", "Zr", "Zr", "Zr", "Zr", "Zr", "Si", "Si", "Si", "Si", "Si", "Si", "Si", "Si", "Zr", "Zr", "Zr", "Zr", "Zr", "Zr", "Zr", "Zr"], "cartesian_positions_angstrom": [[-3.204, 3.337, -18.326], [-1.076, 6.279, -18.324], [-5.188, 9.296, -18.299], [-7.37, 6.282, -18.295], [0.941, 2.728, -17.746], [-3.268, 5.617, -17.741], [2.974, 5.666, -17.712], [-1.278, 8.546, -17.672], [-5.285, 7.052, -16.896], [-1.1, 4.101, -16.759], [0.97, 7.082, -16.76], [-3.178, 10.058, -16.426], [-4.297, 4.092, -15.799], [-0.098, 1.286, -15.765], [2.122, 4.146, -15.657], [-2.252, 6.85, -15.566], [0.013, 5.623, -14.887], [-4.379, 8.263, -14.794], [-4.247, 11.231, -14.051], [-2.474, 2.477, -13.942], [-5.912, 6.394, -13.857], [-3.398, 5.126, -13.655], [-1.984, 9.167, -13.485], [0.302, 3.325, -13.328], [-0.031, 5.688, -11.629], [1.966, 7.332, -11.559], [-6.268, 7.399, -11.499], [4.107, 5.918, -11.478], [-1.92, 7.532, -11.464], [-4.006, 6.068, -11.33], [-4.171, 10.305, -9.438], [-2.098, 2.902, -9.437], [-0.033, 4.406, -9.373], [-4.099, 4.49, -9.36], [2.063, 2.964, -9.367], [-2.005, 8.93, -9.356], [2.078, 7.364, -7.322], [-4.185, 11.795, -7.319], [-2.06, 7.41, -7.31], [-6.263, 7.365, -7.308], [-0.006, 5.89, -7.299], [-4.145, 5.942, -7.266], [-2.087, 8.855, -5.218], [-6.262, 8.855, -5.218], [-2.087, 2.952, -5.218], [-4.174, 4.428, -5.218], [-4.174, 10.331, -5.218], [0.0, 4.428, -5.218], [-4.174, 5.904, -3.131], [-4.174, 11.807, -3.131], [0.0, 5.904, -3.131], [-2.087, 7.38, -3.131], [-6.262, 7.38, -3.131], [2.087, 7.38, -3.131], [-2.087, 8.855, -1.044], [-6.262, 8.855, -1.044], [-2.087, 2.952, -1.044], [-4.174, 4.428, -1.044], [-4.174, 10.331, -1.044], [0.0, 4.428, -1.044], [-4.174, 5.904, 1.044], [-8.349, 5.904, 1.044], [0.0, 5.904, 1.044], [-2.087, 7.38, 1.044], [-6.262, 7.38, 1.044], [2.087, 7.38, 1.044], [-2.087, 8.855, 3.131], [-6.262, 8.855, 3.131], [-2.087, 2.952, 3.131], [-4.174, 4.428, 3.131], [-4.174, 10.331, 3.131], [0.0, 4.428, 3.131], [-4.174, 5.904, 5.218], [-8.349, 5.904, 5.218], [0.0, 5.904, 5.218], [-2.087, 7.38, 5.218], [-6.262, 7.38, 5.218], [2.087, 7.38, 5.218], [-4.23, 10.209, 7.155], [-2.083, 2.982, 7.283], [0.016, 4.42, 7.306], [-2.07, 8.872, 7.321], [-4.155, 4.468, 7.359], [-6.308, 8.744, 7.4], [-0.065, 6.038, 9.253], [-4.22, 11.569, 9.257], [2.127, 7.349, 9.323], [-4.087, 5.984, 9.421], [-6.386, 7.198, 9.505], [-2.05, 7.567, 9.507], [-4.561, 9.611, 10.872], [-2.175, 2.93, 11.391], [0.134, 5.086, 11.807], [-2.392, 8.745, 11.995], [-5.964, 7.399, 12.13], [-3.593, 5.336, 12.291], [0.111, 2.633, 12.619], [3.004, 5.216, 12.646], [-3.22, 2.796, 13.929], [-7.236, 5.813, 13.93], [-1.135, 5.786, 13.967], [-5.189, 8.75, 14.096], [-5.265, 4.271, 14.691], [0.919, 4.228, 14.695], [-1.068, 1.456, 14.702], [-3.168, 7.24, 14.727], [-0.05, 7.248, 15.831], [-2.147, 4.29, 15.849], [-4.184, 10.263, 15.845], [-6.306, 7.254, 15.901], [2.109, 5.729, 16.727], [-2.049, 8.686, 16.742], [-4.145, 5.727, 16.745], [0.023, 2.777, 16.788], [-0.066, 5.055, 17.412], [-4.22, 8.02, 17.411], [-2.157, 2.096, 17.415], [-6.308, 5.053, 17.428], [-4.183, 3.541, 18.426], [-0.01, 0.588, 18.425], [-2.095, 6.497, 18.418], [2.084, 3.55, 18.424], [-5.216, 6.5, 19.438], [-1.051, 3.537, 19.443], [-3.13, 9.448, 19.446], [1.036, 6.487, 19.442], [-3.206, 5.072, 20.47], [0.97, 2.12, 20.47], [-1.121, 8.013, 20.47], [3.058, 5.069, 20.469], [-7.258, 5.732, 21.048], [-3.093, 2.769, 21.05], [-5.166, 8.675, 21.056], [-1.002, 5.711, 21.057], [-5.243, 4.306, 22.071], [-1.078, 1.34, 22.087], [-3.147, 7.251, 22.106], [1.02, 4.291, 22.084], [-6.279, 7.256, 23.1], [-2.129, 4.273, 23.105], [-4.18, 10.211, 23.087], [-0.029, 7.239, 23.082]]}, "structure_relaxed_in_r2scan": {"lattice_angstrom": [[4.174, 5.904, 0.0], [-8.349, 5.904, 0.0], [3.197, -0.549, 42.458]], "species": ["Si", "Si", "Si", "Si", "Si", "Si", "Si", "Si", "Zr", "Zr", "Zr", "Zr", "Zr", "Zr", "Zr", "Zr", "P", "P", "P", "In", "Zr", "P", "In", "In", "In", "P", "P", "In", "P", "In", "P", "In", "P", "P", "In", "In", "P", "In", "P", "P", "In", "In", "In", "In", "In", "P", "P", "P", "In", "In", "In", "P", "P", "P", "In", "In", "In", "P", "P", "P", "In", "In", "In", "P", "P", "P", "In", "In", "In", "P", "P", "P", "In", "In", "In", "P", "P", "P", "P", "In", "P", "In", "P", "In", "In", "In", "P", "In", "P", "P", "P", "In", "In", "In", "Zr", "In", "P", "In", "P", "P", "P", "P", "Zr", "Zr", "Zr", "Zr", "Zr", "Zr", "Zr", "Zr", "Si", "Si", "Si", "Si", "Si", "Si", "Si", "Si", "Zr", "Zr", "Zr", "Zr", "Zr", "Zr", "Zr", "Zr", "Si", "Si", "Si", "Si", "Si", "Si", "Si", "Si", "Zr", "Zr", "Zr", "Zr", "Zr", "Zr", "Zr", "Zr"], "cartesian_positions_angstrom": [[-3.183, 3.319, -18.336], [-1.043, 6.257, -18.351], [-5.169, 9.266, -18.313], [-7.349, 6.25, -18.309], [0.952, 2.705, -17.76], [-3.249, 5.606, -17.767], [2.971, 5.655, -17.711], [-1.274, 8.526, -17.671], [-5.272, 7.029, -16.911], [-1.099, 4.097, -16.769], [0.953, 7.07, -16.76], [-3.146, 10.067, -16.38], [-4.298, 4.123, -15.835], [-0.093, 1.266, -15.794], [2.126, 4.105, -15.697], [-2.258, 6.817, -15.547], [0.02, 5.601, -14.901], [-4.396, 8.26, -14.817], [-4.243, 11.23, -14.02], [-2.444, 2.458, -13.963], [-5.924, 6.457, -13.885], [-3.474, 5.069, -13.602], [-1.962, 9.155, -13.553], [0.378, 3.304, -13.369], [-0.046, 5.623, -11.644], [1.916, 7.33, -11.56], [-6.271, 7.395, -11.485], [4.067, 5.949, -11.471], [-1.903, 7.564, -11.504], [-3.994, 6.106, -11.304], [-4.188, 10.315, -9.433], [-2.111, 2.898, -9.443], [-0.054, 4.404, -9.35], [-4.102, 4.502, -9.35], [2.047, 2.966, -9.362], [-2.018, 8.948, -9.379], [2.072, 7.368, -7.32], [-4.19, 11.798, -7.321], [-2.062, 7.426, -7.32], [-6.267, 7.368, -7.302], [-0.012, 5.891, -7.297], [-4.144, 5.948, -7.264], [-2.087, 8.855, -5.218], [-6.262, 8.855, -5.218], [-2.087, 2.952, -5.218], [-4.174, 4.428, -5.218], [-4.174, 10.331, -5.218], [0.0, 4.428, -5.218], [-4.174, 5.904, -3.131], [-4.174, 11.807, -3.131], [0.0, 5.904, -3.131], [-2.087, 7.38, -3.131], [-6.262, 7.38, -3.131], [2.087, 7.38, -3.131], [-2.087, 8.855, -1.044], [-6.262, 8.855, -1.044], [-2.087, 2.952, -1.044], [-4.174, 4.428, -1.044], [-4.174, 10.331, -1.044], [0.0, 4.428, -1.044], [-4.174, 5.904, 1.044], [-8.349, 5.904, 1.044], [0.0, 5.904, 1.044], [-2.087, 7.38, 1.044], [-6.262, 7.38, 1.044], [2.087, 7.38, 1.044], [-2.087, 8.855, 3.131], [-6.262, 8.855, 3.131], [-2.087, 2.952, 3.131], [-4.174, 4.428, 3.131], [-4.174, 10.331, 3.131], [0.0, 4.428, 3.131], [-4.174, 5.904, 5.218], [-8.349, 5.904, 5.218], [0.0, 5.904, 5.218], [-2.087, 7.38, 5.218], [-6.262, 7.38, 5.218], [2.087, 7.38, 5.218], [-4.227, 10.203, 7.149], [-2.076, 2.979, 7.289], [0.02, 4.42, 7.297], [-2.078, 8.852, 7.336], [-4.163, 4.453, 7.347], [-6.308, 8.738, 7.406], [-0.068, 6.046, 9.246], [-4.228, 11.556, 9.257], [2.134, 7.341, 9.319], [-4.108, 5.969, 9.421], [-6.386, 7.204, 9.506], [-2.071, 7.559, 9.529], [-4.568, 9.61, 10.879], [-2.087, 2.895, 11.394], [0.09, 5.08, 11.804], [-2.379, 8.804, 12.025], [-5.885, 7.381, 12.116], [-3.548, 5.264, 12.296], [0.164, 2.605, 12.644], [2.99, 5.225, 12.648], [-3.198, 2.824, 13.927], [-7.208, 5.817, 13.92], [-1.11, 5.787, 13.988], [-5.168, 8.747, 14.096], [-5.26, 4.281, 14.718], [0.913, 4.21, 14.693], [-1.071, 1.456, 14.714], [-3.161, 7.252, 14.743], [-0.044, 7.253, 15.851], [-2.132, 4.29, 15.873], [-4.178, 10.263, 15.848], [-6.296, 7.263, 15.903], [2.104, 5.731, 16.731], [-2.048, 8.684, 16.74], [-4.138, 5.729, 16.756], [0.027, 2.779, 16.78], [-0.068, 5.066, 17.432], [-4.23, 8.028, 17.43], [-2.162, 2.097, 17.433], [-6.312, 5.066, 17.441], [-4.187, 3.545, 18.419], [-0.015, 0.595, 18.417], [-2.097, 6.505, 18.414], [2.079, 3.554, 18.423], [-5.229, 6.515, 19.474], [-1.061, 3.546, 19.45], [-3.141, 9.463, 19.472], [1.027, 6.498, 19.471], [-3.214, 5.081, 20.457], [0.958, 2.129, 20.46], [-1.13, 8.022, 20.455], [3.048, 5.078, 20.463], [-7.256, 5.733, 21.063], [-3.09, 2.773, 21.062], [-5.165, 8.678, 21.069], [-1.002, 5.708, 21.06], [-5.241, 4.302, 22.051], [-1.071, 1.348, 22.08], [-3.144, 7.253, 22.083], [1.022, 4.294, 22.081], [-6.281, 7.257, 23.105], [-2.126, 4.274, 23.109], [-4.171, 10.209, 23.1], [-0.032, 7.233, 23.079]]}}, {"contact_face": "(010)", "contact_strains_percent": [3.2, -3.8], "area_angstrom2": 73.9, "formula": "In36P39Si29Zr33", "electron_barrier_eV": 0.18, "hole_barrier_eV": 1.16, "interface_energy_J_per_m2": 0.79, "rough_electron_barriers_at_the_semiconductors_upper_and_lower_faces_from_the_field_in_its_middle_eV": [0.08, 0.28], "k_mesh": [4, 4, 1], "largest_force_eV_per_angstrom": 0.115, "relaxation_settled": true, "thickest_mixed_layer_angstrom": 2.0, "contact_atoms": 62, "contact_atoms_over_3.6_angstrom_from_the_semiconductors": 39, "structure_from_the_learned_potential": {"lattice_angstrom": [[4.174, 5.904, 0.0], [-8.349, 5.904, 0.0], [0.919, 2.145, 41.021]], "species": ["Zr", "Si", "Zr", "Si", "Si", "Si", "Zr", "Zr", "Zr", "P", "Zr", "Si", "Si", "Zr", "Zr", "Si", "P", "Zr", "In", "In", "In", "P", "In", "P", "P", "In", "P", "In", "In", "P", "P", "In", "In", "P", "P", "P", "In", "P", "In", "In", "In", "In", "In", "P", "P", "P", "In", "In", "In", "P", "P", "P", "In", "In", "In", "P", "P", "P", "In", "In", "In", "P", "P", "P", "In", "In", "In", "P", "P", "P", "In", "In", "In", "P", "P", "P", "P", "In", "P", "P", "In", "In", "In", "In", "P", "In", "P", "P", "P", "P", "Zr", "Zr", "Zr", "Zr", "Si", "P", "Si", "Si", "Si", "Zr", "Zr", "Zr", "Si", "Si", "Zr", "Si", "Si", "Zr", "Zr", "Zr", "Zr", "Si", "Si", "Si", "Si", "Si", "Si", "Zr", "Zr", "Zr", "Zr", "Si", "Si", "Zr", "Zr", "Zr", "Zr", "Si", "Si", "Si", "Si", "Si", "Si", "Zr", "Zr", "Zr", "Zr"], "cartesian_positions_angstrom": [[-2.35, 9.788, -17.867], [-6.115, 6.762, -17.862], [-3.42, 6.06, -17.842], [-0.825, 7.404, -17.826], [-4.962, 10.372, -17.803], [-1.969, 3.798, -17.793], [1.818, 6.815, -17.781], [0.764, 3.107, -17.772], [-3.929, 3.199, -16.032], [-5.342, 5.532, -16.002], [-7.986, 6.173, -15.969], [-2.28, 7.764, -15.965], [1.917, 4.777, -15.94], [-0.748, 5.419, -15.943], [-4.926, 8.347, -15.956], [-1.182, 2.542, -15.842], [-4.94, 10.441, -14.183], [1.857, 6.726, -14.028], [1.09, 2.399, -13.836], [-1.04, 8.221, -13.589], [-2.649, 4.283, -13.559], [0.009, 4.77, -13.482], [-4.105, 5.834, -11.649], [-6.266, 7.273, -11.597], [-2.078, 1.663, -11.561], [4.095, 5.884, -11.485], [-2.066, 7.472, -11.414], [0.022, 5.994, -11.223], [-6.248, 8.694, -9.456], [-4.238, 10.284, -9.441], [-4.141, 4.528, -9.405], [-2.043, 8.969, -9.371], [-2.084, 3.039, -9.358], [0.084, 4.376, -9.311], [2.093, 7.39, -7.33], [-2.068, 7.414, -7.329], [4.152, 5.881, -7.321], [-6.271, 7.343, -7.3], [-4.151, 5.933, -7.273], [0.01, 5.923, -7.266], [-2.087, 8.855, -5.218], [-6.262, 8.855, -5.218], [-2.087, 2.952, -5.218], [-4.174, 4.428, -5.218], [-4.174, 10.331, -5.218], [0.0, 4.428, -5.218], [-4.174, 5.904, -3.131], [-4.174, 11.807, -3.131], [0.0, 5.904, -3.131], [-2.087, 7.38, -3.131], [-6.262, 7.38, -3.131], [2.087, 7.38, -3.131], [-2.087, 8.855, -1.044], [-6.262, 8.855, -1.044], [-2.087, 2.952, -1.044], [-4.174, 4.428, -1.044], [-4.174, 10.331, -1.044], [0.0, 4.428, -1.044], [-4.174, 5.904, 1.044], [-8.349, 5.904, 1.044], [0.0, 5.904, 1.044], [-2.087, 7.38, 1.044], [-6.262, 7.38, 1.044], [2.087, 7.38, 1.044], [-2.087, 8.855, 3.131], [-6.262, 8.855, 3.131], [-2.087, 2.952, 3.131], [-4.174, 4.428, 3.131], [-4.174, 10.331, 3.131], [0.0, 4.428, 3.131], [-4.174, 5.904, 5.218], [-8.349, 5.904, 5.218], [0.0, 5.904, 5.218], [-2.087, 7.38, 5.218], [-6.262, 7.38, 5.218], [2.087, 7.38, 5.218], [-4.174, 10.271, 7.227], [-2.043, 8.867, 7.301], [-0.034, 4.369, 7.309], [-4.164, 4.478, 7.329], [-6.269, 8.831, 7.333], [-2.154, 2.904, 7.347], [-0.128, 0.14, 9.073], [-0.108, 5.898, 9.337], [-2.072, 7.518, 9.423], [-4.018, 5.839, 9.532], [-6.417, 7.504, 9.6], [1.984, 7.452, 9.612], [1.02, 3.035, 11.009], [-3.996, 10.41, 11.246], [1.749, 5.368, 11.853], [-1.503, 2.993, 11.858], [-5.73, 5.924, 11.914], [-2.443, 8.352, 11.926], [-1.049, 5.905, 11.929], [-4.19, 3.7, 11.973], [0.06, 0.757, 12.052], [-4.44, 7.632, 13.671], [-0.22, 4.672, 13.774], [0.161, 7.554, 13.802], [-2.971, 5.337, 13.795], [1.222, 2.393, 13.796], [-1.387, 1.062, 13.842], [-5.536, 4.009, 13.882], [-3.986, 10.505, 13.925], [-5.218, 8.865, 15.678], [-1.039, 5.936, 15.681], [1.689, 5.252, 15.69], [-2.501, 8.19, 15.678], [-1.43, 3.066, 15.683], [-5.591, 6.014, 15.688], [0.126, 0.722, 15.716], [-4.047, 3.642, 15.71], [-1.372, 1.052, 17.574], [-5.548, 3.995, 17.556], [-0.219, 4.661, 17.574], [-4.394, 7.612, 17.572], [-3.995, 10.502, 17.573], [0.18, 7.544, 17.572], [1.227, 2.397, 17.578], [-2.947, 5.342, 17.57], [-5.216, 8.903, 19.443], [-1.04, 5.942, 19.45], [1.691, 5.266, 19.454], [-2.478, 8.214, 19.431], [-1.44, 3.05, 19.453], [-5.619, 5.997, 19.432], [0.11, 0.704, 19.449], [-4.061, 3.648, 19.439], [-1.368, 1.047, 21.342], [-5.547, 3.995, 21.308], [-0.222, 4.661, 21.338], [-4.388, 7.611, 21.284], [-3.988, 10.511, 21.315], [0.182, 7.544, 21.33], [1.226, 2.391, 21.321], [-2.952, 5.34, 21.318]]}, "structure_relaxed_in_r2scan": {"lattice_angstrom": [[4.174, 5.904, 0.0], [-8.349, 5.904, 0.0], [0.897, 2.229, 41.135]], "species": ["Zr", "Si", "Zr", "Si", "Si", "Si", "Zr", "Zr", "Zr", "P", "Zr", "Si", "Si", "Zr", "Zr", "Si", "P", "Zr", "In", "In", "In", "P", "In", "P", "P", "In", "P", "In", "In", "P", "P", "In", "In", "P", "P", "P", "In", "P", "In", "In", "In", "In", "In", "P", "P", "P", "In", "In", "In", "P", "P", "P", "In", "In", "In", "P", "P", "P", "In", "In", "In", "P", "P", "P", "In", "In", "In", "P", "P", "P", "In", "In", "In", "P", "P", "P", "P", "In", "P", "P", "In", "In", "In", "In", "P", "In", "P", "P", "P", "P", "Zr", "Zr", "Zr", "Zr", "Si", "P", "Si", "Si", "Si", "Zr", "Zr", "Zr", "Si", "Si", "Zr", "Si", "Si", "Zr", "Zr", "Zr", "Zr", "Si", "Si", "Si", "Si", "Si", "Si", "Zr", "Zr", "Zr", "Zr", "Si", "Si", "Zr", "Zr", "Zr", "Zr", "Si", "Si", "Si", "Si", "Si", "Si", "Zr", "Zr", "Zr", "Zr"], "cartesian_positions_angstrom": [[-2.31, 9.711, -17.881], [-6.104, 6.696, -17.891], [-3.406, 5.994, -17.866], [-0.829, 7.303, -17.826], [-4.923, 10.286, -17.818], [-1.963, 3.714, -17.829], [1.84, 6.723, -17.822], [0.788, 3.04, -17.812], [-3.872, 3.082, -16.051], [-5.324, 5.451, -16.028], [-7.942, 6.099, -15.954], [-2.287, 7.672, -15.911], [1.959, 4.702, -15.969], [-0.738, 5.316, -15.95], [-4.929, 8.265, -15.921], [-1.154, 2.429, -15.875], [-4.833, 10.459, -14.104], [1.833, 6.635, -13.999], [1.116, 2.485, -13.823], [-1.0, 8.335, -13.581], [-3.036, 4.933, -13.946], [-0.078, 4.8, -13.462], [-4.126, 5.983, -11.605], [-6.341, 7.307, -11.553], [-2.073, 1.612, -11.572], [4.087, 5.804, -11.556], [-2.023, 7.529, -11.401], [-0.002, 5.981, -11.212], [-6.274, 8.714, -9.435], [-4.239, 10.281, -9.432], [-4.12, 4.569, -9.425], [-2.022, 9.011, -9.362], [-2.1, 3.013, -9.4], [0.048, 4.376, -9.289], [2.086, 7.401, -7.328], [-2.068, 7.434, -7.324], [4.144, 5.88, -7.34], [-6.276, 7.346, -7.285], [-4.146, 5.94, -7.287], [0.002, 5.931, -7.271], [-2.087, 8.855, -5.218], [-6.262, 8.855, -5.218], [-2.087, 2.952, -5.218], [-4.174, 4.428, -5.218], [-4.174, 10.331, -5.218], [0.0, 4.428, -5.218], [-4.174, 5.904, -3.131], [-4.174, 11.807, -3.131], [0.0, 5.904, -3.131], [-2.087, 7.38, -3.131], [-6.262, 7.38, -3.131], [2.087, 7.38, -3.131], [-2.087, 8.855, -1.044], [-6.262, 8.855, -1.044], [-2.087, 2.952, -1.044], [-4.174, 4.428, -1.044], [-4.174, 10.331, -1.044], [0.0, 4.428, -1.044], [-4.174, 5.904, 1.044], [-8.349, 5.904, 1.044], [0.0, 5.904, 1.044], [-2.087, 7.38, 1.044], [-6.262, 7.38, 1.044], [2.087, 7.38, 1.044], [-2.087, 8.855, 3.131], [-6.262, 8.855, 3.131], [-2.087, 2.952, 3.131], [-4.174, 4.428, 3.131], [-4.174, 10.331, 3.131], [0.0, 4.428, 3.131], [-4.174, 5.904, 5.218], [-8.349, 5.904, 5.218], [0.0, 5.904, 5.218], [-2.087, 7.38, 5.218], [-6.262, 7.38, 5.218], [2.087, 7.38, 5.218], [-4.193, 10.267, 7.208], [-2.045, 8.892, 7.28], [-0.028, 4.39, 7.317], [-4.162, 4.492, 7.329], [-6.284, 8.819, 7.34], [-2.153, 2.922, 7.335], [-0.131, 0.11, 9.079], [-0.077, 5.955, 9.328], [-2.063, 7.549, 9.395], [-3.969, 5.84, 9.534], [-6.418, 7.486, 9.584], [2.017, 7.493, 9.591], [1.048, 3.013, 11.016], [-4.0, 10.358, 11.212], [1.756, 5.316, 11.847], [-1.493, 2.977, 11.853], [-5.726, 5.862, 11.851], [-2.421, 8.354, 11.92], [-1.047, 5.893, 11.92], [-4.174, 3.693, 11.971], [0.051, 0.73, 12.066], [-4.433, 7.606, 13.646], [-0.227, 4.673, 13.784], [0.147, 7.555, 13.794], [-2.97, 5.314, 13.788], [1.216, 2.386, 13.784], [-1.409, 1.077, 13.848], [-5.531, 4.011, 13.884], [-3.985, 10.504, 13.905], [-5.226, 8.858, 15.676], [-1.049, 5.939, 15.708], [1.688, 5.269, 15.674], [-2.499, 8.209, 15.69], [-1.421, 3.073, 15.701], [-5.582, 6.004, 15.706], [0.122, 0.709, 15.726], [-4.044, 3.631, 15.729], [-1.39, 1.061, 17.6], [-5.556, 4.003, 17.6], [-0.211, 4.66, 17.603], [-4.392, 7.62, 17.588], [-4.02, 10.493, 17.608], [0.153, 7.534, 17.609], [1.225, 2.38, 17.602], [-2.953, 5.326, 17.603], [-5.229, 8.911, 19.497], [-1.058, 5.939, 19.505], [1.686, 5.288, 19.49], [-2.487, 8.229, 19.478], [-1.433, 3.056, 19.503], [-5.6, 6.011, 19.481], [0.108, 0.697, 19.498], [-4.064, 3.634, 19.494], [-1.381, 1.053, 21.4], [-5.556, 4.007, 21.393], [-0.21, 4.652, 21.401], [-4.376, 7.617, 21.36], [-4.004, 10.519, 21.406], [0.154, 7.538, 21.402], [1.225, 2.37, 21.4], [-2.962, 5.317, 21.393]]}}, {"contact_face": "(101)", "contact_strains_percent": [3.8, -5.1], "area_angstrom2": 98.6, "formula": "In53P55Si36Zr45", "electron_barrier_eV": 0.49, "hole_barrier_eV": 0.85, "interface_energy_J_per_m2": 0.55, "rough_electron_barriers_at_the_semiconductors_upper_and_lower_faces_from_the_field_in_its_middle_eV": [0.6, 0.37], "k_mesh": [4, 2, 1], "largest_force_eV_per_angstrom": 0.053, "relaxation_settled": true, "thickest_mixed_layer_angstrom": 0.9, "contact_atoms": 81, "contact_atoms_over_3.6_angstrom_from_the_semiconductors": 52, "structure_from_the_learned_potential": {"lattice_angstrom": [[8.349, 0.0, 0.0], [0.0, 11.807, 0.0], [2.5, 0.191, 42.585]], "species": ["Zr", "Zr", "Zr", "Si", "Si", "Si", "Si", "Si", "Si", "Si", "Si", "Si", "Si", "Si", "Zr", "Si", "Zr", "Zr", "Zr", "Zr", "Zr", "Zr", "Zr", "Zr", "P", "In", "P", "P", "Zr", "Zr", "P", "In", "In", "In", "P", "In", "P", "P", "In", "In", "In", "P", "P", "In", "P", "In", "P", "In", "P", "In", "P", "P", "In", "In", "In", "P", "In", "P", "In", "In", "In", "In", "P", "P", "P", "P", "In", "In", "In", "In", "P", "P", "P", "P", "In", "In", "In", "In", "P", "P", "P", "P", "In", "In", "In", "In", "P", "P", "P", "P", "In", "In", "In", "In", "P", "P", "P", "P", "In", "In", "In", "In", "P", "P", "P", "P", "In", "P", "P", "In", "In", "P", "In", "P", "P", "In", "P", "In", "In", "P", "In", "P", "P", "In", "In", "In", "In", "P", "P", "P", "P", "Zr", "P", "In", "P", "Zr", "Zr", "Zr", "Zr", "Zr", "Zr", "Zr", "Zr", "Si", "Zr", "Si", "Si", "Si", "Si", "Si", "Si", "Si", "Si", "Si", "Si", "Si", "Zr", "Zr", "Zr", "Zr", "Zr", "Zr", "Zr", "Zr", "Zr", "Zr", "Zr", "Zr", "Si", "Si", "Si", "Si", "Si", "Si", "Si", "Si", "Si", "Si", "Si", "Si", "Zr", "Zr", "Zr", "Zr", "Zr", "Zr", "Zr", "Zr", "Zr"], "cartesian_positions_angstrom": [[7.69, 4.444, -18.767], [7.7, 8.394, -18.718], [7.704, 12.285, -18.716], [1.225, 2.466, -18.67], [1.236, 6.412, -18.672], [1.265, 10.344, -18.599], [4.956, 4.445, -18.301], [4.948, 8.378, -18.229], [4.958, 12.296, -18.238], [6.259, 2.468, -17.531], [6.25, 6.412, -17.515], [6.232, 10.331, -17.374], [1.633, 4.435, -17.259], [1.637, 8.342, -17.11], [3.516, 2.49, -17.079], [1.647, 12.362, -17.098], [3.497, 6.382, -17.04], [3.483, 10.345, -16.911], [8.487, 6.351, -16.063], [8.48, 2.55, -16.041], [8.53, 10.372, -15.963], [5.754, 4.438, -15.628], [5.814, 8.24, -15.538], [5.833, 12.436, -15.576], [4.274, 2.57, -14.524], [2.11, 4.402, -14.402], [8.138, 8.285, -14.409], [4.276, 6.255, -14.413], [2.348, 8.053, -14.356], [2.374, 0.879, -14.24], [8.105, 12.414, -14.341], [4.202, 10.336, -13.996], [6.9, 3.059, -13.223], [6.742, 9.594, -12.676], [1.973, 1.372, -11.636], [4.181, 11.858, -11.498], [1.982, 7.504, -11.7], [6.279, 1.542, -11.294], [4.166, 6.262, -11.517], [8.349, 5.769, -11.673], [8.227, -0.133, -11.384], [6.385, 7.418, -11.306], [4.143, 4.488, -9.572], [2.096, 2.914, -9.542], [4.202, 10.323, -9.426], [2.094, 8.846, -9.474], [8.377, 10.3, -9.224], [6.254, 3.056, -9.298], [0.043, 4.436, -9.44], [6.29, 8.839, -9.195], [2.124, 1.527, -7.361], [2.106, 7.394, -7.345], [4.132, 5.852, -7.354], [4.167, 11.799, -7.321], [0.037, 0.062, -7.252], [6.255, 1.488, -7.285], [0.046, 5.892, -7.321], [6.252, 7.284, -7.217], [2.087, 2.952, -5.218], [2.087, 8.855, -5.218], [6.262, 2.952, -5.218], [6.262, 8.855, -5.218], [0.0, 10.331, -5.218], [0.0, 4.428, -5.218], [4.174, 10.331, -5.218], [4.174, 4.428, -5.218], [4.174, 5.904, -3.131], [4.174, 0.0, -3.131], [0.0, 5.904, -3.131], [0.0, 0.0, -3.131], [2.087, 1.476, -3.131], [2.087, 7.38, -3.131], [6.262, 1.476, -3.131], [6.262, 7.38, -3.131], [6.262, 8.855, -1.044], [6.262, 2.952, -1.044], [2.087, 8.855, -1.044], [2.087, 2.952, -1.044], [4.174, 4.428, -1.044], [4.174, 10.331, -1.044], [0.0, 4.428, -1.044], [0.0, 10.331, -1.044], [0.0, 0.0, 1.044], [0.0, 5.904, 1.044], [4.174, 0.0, 1.044], [4.174, 5.904, 1.044], [6.262, 7.38, 1.044], [6.262, 1.476, 1.044], [2.087, 7.38, 1.044], [2.087, 1.476, 1.044], [2.087, 2.952, 3.131], [2.087, 8.855, 3.131], [6.262, 2.952, 3.131], [6.262, 8.855, 3.131], [0.0, 10.331, 3.131], [0.0, 4.428, 3.131], [4.174, 10.331, 3.131], [4.174, 4.428, 3.131], [4.174, 5.904, 5.218], [4.174, 0.0, 5.218], [0.0, 5.904, 5.218], [0.0, 0.0, 5.218], [2.087, 1.476, 5.218], [2.087, 7.38, 5.218], [6.262, 1.476, 5.218], [6.262, 7.38, 5.218], [6.347, 8.975, 7.19], [8.33, 4.312, 7.206], [4.194, 10.362, 7.275], [2.079, 8.924, 7.289], [2.055, 2.867, 7.32], [4.155, 4.384, 7.324], [6.216, 2.864, 7.436], [0.019, 10.478, 7.453], [6.669, 7.262, 9.035], [4.418, 6.001, 9.285], [2.25, 7.368, 9.3], [0.339, 5.689, 9.332], [4.142, 0.06, 9.367], [1.96, 1.462, 9.47], [8.111, 0.122, 9.697], [6.043, 1.681, 9.805], [4.471, 9.815, 10.889], [1.186, 3.502, 10.926], [6.784, 8.613, 11.12], [2.422, 8.454, 11.615], [5.524, 5.312, 11.803], [8.158, 10.594, 12.222], [8.037, 6.563, 12.545], [3.094, 4.304, 12.658], [7.783, 2.612, 12.663], [5.11, 2.454, 12.691], [3.08, 0.811, 12.836], [5.168, 11.018, 12.934], [4.713, 7.067, 13.59], [1.909, 6.522, 13.855], [1.791, 10.598, 13.882], [1.662, 2.612, 13.966], [7.323, 8.496, 14.231], [7.346, 4.694, 14.264], [7.424, 0.59, 14.275], [4.044, 4.63, 15.244], [4.015, 0.697, 15.413], [5.904, 2.625, 15.41], [4.022, 8.649, 15.463], [5.939, 10.509, 15.559], [5.896, 6.601, 15.594], [1.274, 8.548, 15.696], [1.269, 4.644, 15.783], [1.26, 0.666, 15.847], [2.575, 6.595, 16.587], [2.572, 2.674, 16.597], [2.557, 10.567, 16.628], [6.291, 4.615, 16.941], [6.316, 0.693, 16.961], [6.306, 8.56, 16.984], [8.191, 6.605, 17.044], [8.18, 2.666, 17.05], [8.192, 10.505, 17.07], [4.812, 2.659, 18.115], [4.804, 6.603, 18.132], [4.818, 10.54, 18.154], [2.133, 4.634, 18.506], [2.13, 8.571, 18.506], [2.135, 0.703, 18.539], [7.104, 4.633, 19.595], [7.113, 8.566, 19.617], [7.116, 0.689, 19.612], [0.643, 2.668, 19.702], [0.648, 6.598, 19.7], [0.654, 10.533, 19.728], [4.361, 4.624, 20.042], [4.365, 8.574, 20.066], [4.375, 0.696, 20.066], [5.662, 2.655, 20.834], [5.661, 6.605, 20.842], [5.676, 10.535, 20.868], [1.025, 4.631, 21.181], [1.041, 8.573, 21.201], [1.034, 0.686, 21.212], [2.918, 2.658, 21.287], [2.921, 6.601, 21.283], [2.931, 10.537, 21.32], [7.893, 2.653, 22.378], [7.895, 6.613, 22.379], [7.904, 10.528, 22.427], [5.226, 4.629, 22.732], [5.232, 8.57, 22.792], [5.234, 0.694, 22.791]]}, "structure_relaxed_in_r2scan": {"lattice_angstrom": [[8.349, 0.0, 0.0], [0.0, 11.807, 0.0], [2.546, 0.205, 42.664]], "species": ["Zr", "Zr", "Zr", "Si", "Si", "Si", "Si", "Si", "Si", "Si", "Si", "Si", "Si", "Si", "Zr", "Si", "Zr", "Zr", "Zr", "Zr", "Zr", "Zr", "Zr", "Zr", "P", "In", "P", "P", "Zr", "Zr", "P", "In", "In", "In", "P", "In", "P", "P", "In", "In", "In", "P", "P", "In", "P", "In", "P", "In", "P", "In", "P", "P", "In", "In", "In", "P", "In", "P", "In", "In", "In", "In", "P", "P", "P", "P", "In", "In", "In", "In", "P", "P", "P", "P", "In", "In", "In", "In", "P", "P", "P", "P", "In", "In", "In", "In", "P", "P", "P", "P", "In", "In", "In", "In", "P", "P", "P", "P", "In", "In", "In", "In", "P", "P", "P", "P", "In", "P", "P", "In", "In", "P", "In", "P", "P", "In", "P", "In", "In", "P", "In", "P", "P", "In", "In", "In", "In", "P", "P", "P", "P", "Zr", "P", "In", "P", "Zr", "Zr", "Zr", "Zr", "Zr", "Zr", "Zr", "Zr", "Si", "Zr", "Si", "Si", "Si", "Si", "Si", "Si", "Si", "Si", "Si", "Si", "Si", "Zr", "Zr", "Zr", "Zr", "Zr", "Zr", "Zr", "Zr", "Zr", "Zr", "Zr", "Zr", "Si", "Si", "Si", "Si", "Si", "Si", "Si", "Si", "Si", "Si", "Si", "Si", "Zr", "Zr", "Zr", "Zr", "Zr", "Zr", "Zr", "Zr", "Zr"], "cartesian_positions_angstrom": [[7.699, 4.437, -18.829], [7.713, 8.382, -18.779], [7.717, 12.28, -18.786], [1.222, 2.46, -18.726], [1.233, 6.411, -18.733], [1.259, 10.335, -18.658], [4.956, 4.438, -18.365], [4.952, 8.366, -18.296], [4.955, 12.29, -18.312], [6.279, 2.466, -17.589], [6.27, 6.402, -17.561], [6.266, 10.327, -17.43], [1.621, 4.433, -17.319], [1.664, 8.328, -17.145], [3.523, 2.506, -17.138], [1.664, 12.352, -17.143], [3.513, 6.358, -17.1], [3.494, 10.33, -17.002], [8.492, 6.361, -16.085], [8.478, 2.525, -16.056], [8.558, 10.355, -15.99], [5.775, 4.423, -15.694], [5.836, 8.252, -15.611], [5.842, 12.414, -15.652], [4.316, 2.521, -14.576], [2.215, 4.436, -14.598], [8.139, 8.288, -14.397], [4.364, 6.268, -14.435], [2.335, 7.958, -14.412], [2.362, 0.917, -14.325], [8.09, 12.369, -14.36], [4.124, 10.327, -14.078], [6.82, 2.924, -13.338], [6.668, 9.683, -12.774], [1.954, 1.362, -11.669], [4.155, 11.818, -11.576], [2.085, 7.6, -11.668], [6.257, 1.501, -11.314], [4.157, 6.159, -11.522], [8.399, 6.236, -11.106], [8.216, -0.167, -11.408], [6.275, 7.505, -11.351], [4.127, 4.462, -9.55], [2.118, 2.857, -9.579], [4.207, 10.372, -9.418], [2.123, 8.918, -9.404], [8.36, 10.304, -9.224], [6.224, 3.022, -9.342], [0.044, 4.392, -9.405], [6.262, 8.861, -9.197], [2.107, 1.53, -7.36], [2.101, 7.391, -7.338], [4.128, 5.852, -7.349], [4.162, 11.821, -7.308], [0.027, 0.06, -7.252], [6.255, 1.499, -7.29], [0.033, 5.899, -7.294], [6.239, 7.293, -7.227], [2.087, 2.952, -5.218], [2.087, 8.855, -5.218], [6.262, 2.952, -5.218], [6.262, 8.855, -5.218], [0.0, 10.331, -5.218], [0.0, 4.428, -5.218], [4.174, 10.331, -5.218], [4.174, 4.428, -5.218], [4.174, 5.904, -3.131], [4.174, 0.0, -3.131], [0.0, 5.904, -3.131], [0.0, 0.0, -3.131], [2.087, 1.476, -3.131], [2.087, 7.38, -3.131], [6.262, 1.476, -3.131], [6.262, 7.38, -3.131], [6.262, 8.855, -1.044], [6.262, 2.952, -1.044], [2.087, 8.855, -1.044], [2.087, 2.952, -1.044], [4.174, 4.428, -1.044], [4.174, 10.331, -1.044], [0.0, 4.428, -1.044], [0.0, 10.331, -1.044], [0.0, 0.0, 1.044], [0.0, 5.904, 1.044], [4.174, 0.0, 1.044], [4.174, 5.904, 1.044], [6.262, 7.38, 1.044], [6.262, 1.476, 1.044], [2.087, 7.38, 1.044], [2.087, 1.476, 1.044], [2.087, 2.952, 3.131], [2.087, 8.855, 3.131], [6.262, 2.952, 3.131], [6.262, 8.855, 3.131], [0.0, 10.331, 3.131], [0.0, 4.428, 3.131], [4.174, 10.331, 3.131], [4.174, 4.428, 3.131], [4.174, 5.904, 5.218], [4.174, 0.0, 5.218], [0.0, 5.904, 5.218], [0.0, 0.0, 5.218], [2.087, 1.476, 5.218], [2.087, 7.38, 5.218], [6.262, 1.476, 5.218], [6.262, 7.38, 5.218], [6.345, 8.975, 7.192], [8.318, 4.312, 7.197], [4.185, 10.345, 7.268], [2.069, 8.919, 7.295], [2.037, 2.856, 7.328], [4.142, 4.378, 7.325], [6.206, 2.86, 7.439], [0.011, 10.485, 7.45], [6.663, 7.265, 9.038], [4.409, 6.022, 9.267], [2.234, 7.372, 9.316], [0.336, 5.672, 9.326], [4.124, 0.032, 9.352], [1.952, 1.453, 9.485], [8.082, 0.147, 9.673], [5.997, 1.683, 9.801], [4.459, 9.826, 10.93], [1.21, 3.514, 10.911], [6.737, 8.6, 11.141], [2.373, 8.496, 11.626], [5.604, 5.292, 11.763], [8.138, 10.575, 12.227], [8.054, 6.561, 12.533], [3.067, 4.346, 12.668], [7.792, 2.634, 12.632], [5.106, 2.47, 12.677], [3.081, 0.816, 12.829], [5.164, 11.038, 12.962], [4.681, 7.018, 13.58], [1.909, 6.544, 13.877], [1.769, 10.633, 13.898], [1.652, 2.631, 13.959], [7.302, 8.494, 14.246], [7.324, 4.706, 14.265], [7.395, 0.631, 14.285], [4.056, 4.673, 15.254], [4.022, 0.685, 15.415], [5.89, 2.645, 15.433], [4.044, 8.644, 15.461], [5.941, 10.519, 15.585], [5.913, 6.618, 15.621], [1.268, 8.559, 15.714], [1.241, 4.652, 15.784], [1.237, 0.678, 15.838], [2.582, 6.609, 16.615], [2.587, 2.691, 16.598], [2.55, 10.562, 16.63], [6.298, 4.618, 16.961], [6.319, 0.698, 16.969], [6.32, 8.577, 17.018], [8.196, 6.617, 17.082], [8.172, 2.661, 17.076], [8.193, 10.513, 17.092], [4.814, 2.667, 18.135], [4.807, 6.613, 18.162], [4.813, 10.539, 18.173], [2.145, 4.641, 18.513], [2.146, 8.581, 18.52], [2.145, 0.71, 18.545], [7.13, 4.636, 19.608], [7.144, 8.573, 19.644], [7.139, 0.695, 19.623], [0.66, 2.674, 19.714], [0.665, 6.606, 19.719], [0.672, 10.542, 19.75], [4.374, 4.632, 20.051], [4.383, 8.58, 20.081], [4.388, 0.703, 20.076], [5.691, 2.662, 20.86], [5.694, 6.61, 20.868], [5.71, 10.541, 20.894], [1.057, 4.639, 21.209], [1.076, 8.579, 21.234], [1.064, 0.696, 21.236], [2.936, 2.669, 21.303], [2.943, 6.606, 21.306], [2.954, 10.546, 21.345], [7.922, 2.664, 22.393], [7.924, 6.616, 22.401], [7.937, 10.532, 22.448], [5.268, 4.634, 22.743], [5.281, 8.577, 22.801], [5.275, 0.703, 22.804]]}}], "notes_on_the_results": {"notes": ["in cell 2 the two interfaces together are rich in the semiconductor's anions, as the search could choose among a face's endings and add atoms; a real contact with fewer to draw on could have another barrier", "at electron barriers under 0.09 eV the Fermi level is inside r²SCAN's own conduction band, whose electrons may hold the barrier up", "in 2 of its 3 cells the two crystals have mixed, so the interface isn't abrupt: the barrier there is that of the mixed layer found, and not of the contact's own crystal and face, and the interface energy includes the heat of that reaction, as far as this thin cell and short search let it go", "the search could add or remove atoms at the chemical potentials given, as if from a reservoir, and the interface energy includes what that gained; had the two crystals been their only source, with pure elements left over, the same cells would give 1.43 J/m², or less if those elements reacted in turn"]}, "run_times": ["structure search with the learned potential PET-MAD, 3 runs (137 to 189 atoms): 534 to 1,451 s each on 16 vCPUs (AMD EPYC, Intel Xeon).", "r²SCAN relaxation in our DFT code, 3 runs (137 to 189 atoms): 129 to 420 s each on 16 vCPUs (AMD EPYC).", "r²SCAN single point in our DFT code (142 atoms): 1,321 s on 16 vCPUs (Intel Xeon).", "r²SCAN single point in our DFT code (137 atoms): 312 s on 16 vCPUs (Intel Xeon).", "r²SCAN single point in our DFT code (189 atoms): 122 s on 60 vCPUs (Intel Xeon)."]}